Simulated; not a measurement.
{"defect": "a vacancy of Ga", "passivant": "2 H", "place": "4.2 Å into the Al₀.₂₅Ga₀.₇₅N from interface 1, the Ga face, (0001), of GaN under Al₀.₂₅Ga₀.₇₅N", "stack": "Al₀.₂₅Ga₀.₇₅N on GaN(0001)", "series": ["H at one Ga vacancy (at Ga223, a vacancy of Ga) in a stack of Al₀.₂₅Ga₀.₇₅N on GaN(0001), by the number of passivating atoms"], "model": "The clean cell has 320 atoms and is 12.7 × 11.0 Å in the plane. It repeats 13 Å of GaN and 13 Å of Al₀.₂₅Ga₀.₇₅N, with no vacuum. The cell is a coherent (0001) superlattice of 13 Å of GaN and 13 Å of Al₀.₂₅Ga₀.₇₅N, with GaN's r²SCAN lattice constant in the plane (a = 3.184 Å). The Al₀.₂₅Ga₀.₇₅N is stretched by 0.7%. An alloy is ordered, so that each site's four neighbours have their sublattice's mean composition, and its band edges differ somewhat from a random one's. The stack has no carriers to screen its interfaces' polarisation charges, so each layer has a field, and there is no electron gas. It was built from the ideal lattices, and r²SCAN relaxed its atoms and its period.", "method": "Plane-wave PAW DFT in our DFT code, with waves that fade out about a cutoff of 510 eV and end at 561, the one k-point (¼, ¼, ¼) and 0.01 eV of Gaussian smearing. The meta-GGA r²SCAN and the screened hybrid HSE06 each relaxed all the atoms, at a fixed lattice. The learned potential PET-MAD, which knows no charge, relaxed 86 starts of the bare defect and 56 with the passivant, and proposed their forms. Rough neutral single points, and then the relaxed states' orbitals, suggested which charges could be stable with the Fermi level between about -0.2 and 3.5 eV on HSE06's scale below. No charge past ±4 was tried, nor past ±2 in a cell that differs from the clean one only by an O atom or an added H. This case is an exception, as its search went on to +5. r²SCAN relaxed the likeliest forms, and any that were built by rule, with the charge +4, +3, +2, +1, 0, −1, −2 or −3 when bare and +5, +3, +2, +1, 0 or −1 with the passivant. In each charge that the bare defect or the passivated one held, it also relaxed any new form among the lowest two that another learned potential found from those forms and 32 or more distortions. For the bare and the passivated defect that search had two rounds, whose starts and forms are counted together, repeats included. The second had more and other distortions, and handed up to twice as many forms to r²SCAN. HSE06 relaxed the lowest of them, and further starts. Each charge's lowest state was then solved again with a free spin and a search for lower electronic states. A charge counts only if it stays at the defect, and its periodic images are removed by this study's own solution of Komsa and Pasquarello's model for layered dielectrics. The single points are only of the charges that HSE06 holds. So small a cell can't show a shallow level. A layer's band edges are calculated apart, in the same functional on a k-mesh, and lined up by the potential at its inner atoms. They are the bulk material's, and lack a thin layer's confinement, though a monolayer's are those of the lone sheet. A crystal's have r²SCAN's shift from spin–orbit coupling, which nothing else has, and a glass's lie in the tails of its bands. No energy has vibrations or temperature.", "known_errors": "Against 10 measured activation energies of H₂'s reaction with dangling bonds and of the H's loss, with zero-point terms, HSE06 was 0.35 eV off on average (16% of their size). That missed our marks, but beat predicting no change between like cases. The others' mean misses were: HISS 0.36 eV (17%), r²SCAN 0.39 eV (18%). At the Si and Ge of a channel, its barriers counted from H₂ in the gas were on average 0.33 eV too low (21%), and its energies to free an H atom 0.48 eV too high (18%). Some of the measured barriers count from H₂ dissolved in the oxide, which could move that first error by 0.1 eV (6%) either way. Those are all in Si, SiGe, SiC or SiO₂, and no other material's, passivant's or step's energy was checked. r²SCAN's anharmonic X–H stretches were on average 2.6% from 12 measured ones, some of them on free surfaces. That failed our check, as it did no better between like cases than predicting no change. Against 10 measured levels of dangling bonds at Si and SiC under SiO₂, HSE06 was 0.58 eV off on average (28% of the gap). That failed our check, as it did no better between like cases than predicting no change. On Si its +1/0 levels were on average 0.31 eV too low (28%), and its 0/−1 levels 0.13 eV too high (12%). On SiC those of a C adatom over a second-layer C, which may not be the measured centre, were 2.01 eV too high (62%). Against 46 measured levels of main-group defects in bulk crystals, placed in the middle of such stacks' channels, HSE06 gave a value for 43, and was 0.13 eV off on average (7% of the gap). That missed our marks, but beat predicting no change between like cases. Against 24 measured levels of transition metals placed likewise, HSE06 was 0.18 eV off on average (13% of the gap). That passed our check. Against 7 measured valence offsets of heterojunctions, HSE06 was 0.12 eV off on average (23% of their size). That missed our marks, but beat predicting no change between like cases. HSE06's isotropic hyperfine couplings were a median of 22% from 9 measured ones. That missed our marks, but beat predicting no change between like cases. A 4×4 k-mesh moved r²SCAN's formation energies of seven defects by up to 0.03 eV (about 1%) in a stack on Si that is 12 Å wide, and a Si vacancy's by 0.18 eV (about 5%) in one of 11 Å. The search for forms had one round unless the method says two, and it can miss a lower one, above all in a glass. After one round, a harder search put some charge over 0.1 eV lower in r²SCAN in 18 of 70 random defects, by 0.55 eV on average (19% of those formation energies) and up to 1.3. After two, a third round did so in 8 of 50 others, by 0.47 eV on average (23% of those formation energies) and up to 1.0. A state with fewer than two unpaired electrons had our DFT code's light search for lower electronic states, and its standard one lowered none of 180 such states. In 139 defects, VASP's r²SCAN levels on the same structures differed by 0.02 eV on average (0.8% of the first layer's HSE06 gap). In 73 cases drawn at random, a wider search from another seed found a passivated form over 0.1 eV lower in r²SCAN for 21, by up to 3.44 eV (74% of its binding energy). In 69 cases, VASP's r²SCAN binding energy on the same structures differed by 0.03 eV on average (0.5%).", "notes": ["The lone interstitial: In HSE06's charge +1 it brings the new bonds N166–Ga214, Ga214–H321 and N230–H321. In HSE06's charge −1 it brings the new bonds Al210–H321, Ga214–H321 and Ga218–H321.", "Bare: In HSE06's charge +4, +3 and +2 a neighbouring N has moved into the vacant site and left its own, which makes another defect. So a level between such a charge and another joins two different defects.", "Bare: HSE06's charge +1 has opposed spins, and is a broken-symmetry state.", "With the passivant: HSE06's charge +1 has opposed spins, and is a broken-symmetry state."], "conventions": "Edges, levels and orbitals count from each functional's own valence edge of GaN, where that layer comes nearest to the bare defect, though a lone interstitial inside that layer counts from the edge at its own place. A built-in field makes that edge vary with depth, which moves any energy that changes the charge. A binding energy is what it takes to remove the passivant, and a reaction energy is negative where passivation gives energy off. An energy at an edge or at mid-gap has the Fermi level there in GaN, and each defect in its lowest held charge. Atoms keep their numbers in the clean stack, added ones follow those, and z runs across the layers. Each near atom is at its periodic image nearest the defect, so a bond may cross the cell's edge. An IAO charge is an atom's charge in our DFT code's intrinsic atomic orbitals.", "band_edges_eV": {"HSE06": {"GaN": {"valence": 0.0, "conduction": 3.21}, "Al₀.₂₅Ga₀.₇₅N": {"valence": -0.18, "conduction": 3.54}}, "HISS": {"GaN": {"valence": 0.0, "conduction": 4.06}, "Al₀.₂₅Ga₀.₇₅N": {"valence": -0.2, "conduction": 4.4}}, "TASK": {"GaN": {"valence": 0.0, "conduction": 3.11}, "Al₀.₂₅Ga₀.₇₅N": {"valence": -0.18, "conduction": 3.49}}, "r²SCAN": {"GaN": {"valence": 0.0, "conduction": 2.36}, "Al₀.₂₅Ga₀.₇₅N": {"valence": -0.17, "conduction": 2.72}}, "G₀W₀ from HSE06, in the bulk crystal, on HSE06's scale, with no like correction to the defect's levels": {"known_error": "G₀W₀'s edges aren't shown to be better than the hybrids'. It has no vertex terms or vibrations, its gap of Si is 1.41 eV, or 26% over the 1.12 measured at room temperature, and a start from r²SCAN made seven crystals' gaps 6 to 15% narrower.", "GaN": {"valence": -0.8, "conduction": 3.11}, "Al₀.₂₅Ga₀.₇₅N": {"valence": -1.01, "conduction": 3.47}}}, "binding_energy_eV": {"against 2 free H atoms": {"with both in charge +1": {"HSE06": 9.46, "HISS": 9.48, "r²SCAN": 9.38}, "with both in charge 0": {"HSE06": 9.55, "HISS": 9.82, "r²SCAN": 9.32}, "with both in charge −1": {"HSE06": 9.78, "HISS": 9.87, "r²SCAN": 9.55}, "at the valence edge": {"HSE06": 7.66, "HISS": 7.18, "r²SCAN": 9.24}, "at mid-gap": {"HSE06": 9.78, "HISS": 9.87, "r²SCAN": 9.55}, "at the conduction edge": {"HSE06": 7.3, "HISS": 6.63, "r²SCAN": 7.82}}, "against 2 separate atoms of interstitial H, as found at one place 5.0 Å into the Al₀.₂₅Ga₀.₇₅N": {"at the valence edge, where HSE06 gives that the charge +1": {"r²SCAN": 4.41}, "at mid-gap, where HSE06 gives that the charge +1": {"HSE06": 7.08, "r²SCAN": 7.08}, "at the conduction edge, where HSE06 gives that the charge −1": {"HSE06": 6.27, "r²SCAN": 7.15}}}, "reaction_energy_at_mid-gap_eV": {"exchanging atoms with H₂ molecules": {"HSE06": -5.25, "HISS": -5.35, "r²SCAN": -4.88}}, "effect on the gap of GaN": {"bare, it has a deep level in the gap, though the search didn't reach charge +5, which may be lower; with the passivant, it has a deep level in the gap": ["HSE06", "HISS", "TASK", "r²SCAN"]}, "lowest_held_charges_as_the_Fermi_level_rises_through_that_gap": {"bare": {"HSE06": ["+4", "+3", "0", "−1", "−2", "−3"], "HISS": ["+4", "+3", "+1", "0", "−1", "−2", "−3"], "TASK": ["+3", "0", "−1", "−2", "−3"], "r²SCAN": ["+3", "0", "−1", "−2", "−3"]}, "passivated": {"HSE06": ["+1", "0", "−1"], "HISS": ["+1", "0", "−1"], "TASK": ["+1", "0", "−1"], "r²SCAN": ["+1", "0", "−1"]}}, "charge_transition_levels_eV": {"bare": {"+4/+3": {"HSE06": 0.07, "HISS": 0.52, "TASK": -0.47, "r²SCAN": -0.43}, "+3/+2, which are never the lowest together in HSE06": {"HSE06": 1.06, "HISS": 1.39, "TASK": 0.53, "r²SCAN": 0.45}, "+3/0": {"HSE06": 0.81, "HISS": 1.07, "TASK": 0.08, "r²SCAN": 0.05}, "+2/+1, which are never the lowest together in HSE06": {"HSE06": 0.67, "HISS": 0.39, "TASK": -0.31, "r²SCAN": -0.31}, "+1/0, which are never the lowest together in HSE06": {"HSE06": 0.69, "HISS": 1.43, "TASK": 0.02, "r²SCAN": 0.02}, "0/−1": {"HSE06": 1.4, "HISS": 1.69, "TASK": 0.88, "r²SCAN": 0.94}, "−1/−2": {"HISS": 2.2, "TASK": 1.27, "r²SCAN": 1.31}, "−2/−3": {"HSE06": 2.18, "HISS": 2.67, "TASK": 1.68, "r²SCAN": 1.69}}, "passivated": {"+1/0": {"HSE06": 0.61, "HISS": 1.1, "TASK": 0.06, "r²SCAN": 0.07}, "0/−1": {"HSE06": 1.18, "HISS": 1.63, "TASK": 0.67, "r²SCAN": 0.71}}}, "agreement_of_the_functionals": {"spread_of_the_binding_energy_at_mid-gap": "0.32 eV, or 3% of HSE06's binding energy", "all_give_the_reaction_with_the_elements_one_sign": true}, "bare_at_mid-gap_in_HSE06": [{"charge": "−1", "net_spin_moment_mu_B": 2, "atoms": [{"atom": "N195", "bonds_angstrom": {"Al179": 1.888, "Ga215": 1.924, "Ga219": 1.926}, "bond_angles_degrees": [116.1, 116.2, 116.3], "iao_charge": -0.64, "iao_charge_in_the_clean_stack": -0.91}, {"atom": "N204", "bonds_angstrom": {"Al212": 1.808, "Ga216": 1.865, "Ga188": 1.871}, "bond_angles_degrees": [109.5, 113.1, 117.0], "iao_charge": -0.97, "iao_charge_in_the_clean_stack": -0.91}, {"atom": "N198", "bonds_angstrom": {"Al210": 1.807, "Ga218": 1.867, "Ga182": 1.872}, "bond_angles_degrees": [109.4, 113.2, 116.9], "iao_charge": -0.97, "iao_charge_in_the_clean_stack": -0.91}, {"atom": "N239", "bonds_angstrom": {"Al243": 1.886, "Ga246": 1.934, "Ga252": 1.934}, "bond_angles_degrees": [115.7, 117.6, 117.6], "iao_charge": -0.64, "iao_charge_in_the_clean_stack": -0.91}], "distances_across_the_defect_angstrom": {"N198–N239": 3.47, "N204–N239": 3.47, "N195–N198": 3.5, "N195–N204": 3.51, "N204–N198": 3.52, "N195–N239": 3.59}, "largest_move_of_a_host_atom_angstrom": {"within 5 Å": 0.25, "beyond": 0.02}, "hirshfeld_spins": {"N195": 0.73, "N239": 0.72}, "hyperfine_couplings_MHz": [{"atom": "N195", "isotope": "N-14", "isotropic": 17.3, "principal_values": [-1.8, -1.7, 55.2]}, {"atom": "N239", "isotope": "N-14", "isotropic": 17.3, "principal_values": [-1.6, -1.5, 55.1]}, {"atom": "N198", "isotope": "N-14", "isotropic": 3.9, "principal_values": [1.9, 2.1, 7.7]}, {"atom": "N204", "isotope": "N-14", "isotropic": 3.9, "principal_values": [1.8, 2.1, 7.6]}], "localised_orbitals": [{"eV": 0.48, "spin": "up", "filling": 1.0, "share_on_the_near_atoms": 0.72, "largest_shares": {"N204": 0.29, "N198": 0.29}}, {"eV": 0.5, "spin": "down", "filling": 1.0, "share_on_the_near_atoms": 0.74, "largest_shares": {"N198": 0.27, "N204": 0.26, "N239": 0.05, "N195": 0.05}}, {"eV": 0.82, "spin": "up", "filling": 1.0, "share_on_the_near_atoms": 0.78, "largest_shares": {"N204": 0.33, "N198": 0.33}}, {"eV": 1.11, "spin": "down", "filling": 1.0, "share_on_the_near_atoms": 0.8, "largest_shares": {"N204": 0.34, "N198": 0.34}}, {"eV": 2.22, "spin": "down", "filling": 0.0, "share_on_the_near_atoms": 0.82, "largest_shares": {"N239": 0.38, "N195": 0.23, "N198": 0.06, "N204": 0.06}}, {"eV": 2.5, "spin": "down", "filling": 0.0, "share_on_the_near_atoms": 0.83, "largest_shares": {"N195": 0.44, "N239": 0.28}}], "included_correction_for_periodic_images_eV": 0.1}], "passivated_in_HSE06": [{"charge": "+1", "net_spin_moment_mu_B": 0, "atoms": [{"atom": "H321", "bonds_angstrom": {"N204": 1.016}, "iao_charge": 0.28}, {"atom": "H322", "bonds_angstrom": {"N198": 1.016}, "iao_charge": 0.28}, {"atom": "N195", "bonds_angstrom": {"Al179": 1.91, "Ga219": 1.947, "Ga215": 1.947}, "bond_angles_degrees": [114.6, 116.0, 116.0], "iao_charge": -0.64, "iao_charge_in_the_clean_stack": -0.91}, {"atom": "N204", "bonds_angstrom": {"H321": 1.016, "Al212": 1.906, "Ga216": 1.966, "Ga188": 1.974}, "bond_angles_degrees": [105.6, 106.6, 108.3, 109.4, 112.2, 114.4], "iao_charge": -0.87, "iao_charge_in_the_clean_stack": -0.91}, {"atom": "N198", "bonds_angstrom": {"H322": 1.016, "Al210": 1.906, "Ga218": 1.967, "Ga182": 1.974}, "bond_angles_degrees": [105.5, 106.5, 108.2, 109.3, 112.2, 114.6], "iao_charge": -0.87, "iao_charge_in_the_clean_stack": -0.91}, {"atom": "N239", "bonds_angstrom": {"Al243": 1.909, "Ga246": 1.96, "Ga252": 1.96}, "bond_angles_degrees": [114.9, 116.6, 116.7], "iao_charge": -0.65, "iao_charge_in_the_clean_stack": -0.91}], "distances_across_the_defect_angstrom": {"N198–N239": 3.45, "N204–N239": 3.45, "N204–N198": 3.46, "N195–N198": 3.47, "N195–N204": 3.47, "N195–N239": 3.58}, "new_bonds_angstrom": {"N198–H322": 1.02, "N204–H321": 1.02}, "largest_move_of_a_host_atom_angstrom": {"within 5 Å": 0.24, "beyond": 0.03}, "hirshfeld_spins": {"N195": 0.74, "N239": -0.73}, "localised_orbitals": [{"eV": 1.29, "spin": "up", "filling": 0.0, "share_on_the_near_atoms": 0.8, "largest_shares": {"N239": 0.65}}, {"eV": 1.3, "spin": "down", "filling": 0.0, "share_on_the_near_atoms": 0.78, "largest_shares": {"N195": 0.66}}], "included_correction_for_periodic_images_eV": 0.09}, {"charge": "0", "net_spin_moment_mu_B": 1, "atoms": [{"atom": "H321", "bonds_angstrom": {"N204": 1.022}, "iao_charge": 0.29}, {"atom": "H322", "bonds_angstrom": {"N198": 1.022}, "iao_charge": 0.29}, {"atom": "N195", "bonds_angstrom": {"Al179": 1.844, "Ga219": 1.886, "Ga215": 1.886}, "bond_angles_degrees": [110.1, 111.1, 111.1], "iao_charge": -0.99, "iao_charge_in_the_clean_stack": -0.91}, {"atom": "N204", "bonds_angstrom": {"H321": 1.022, "Al212": 1.901, "Ga216": 1.954, "Ga188": 1.966}, "bond_angles_degrees": [103.2, 103.8, 109.4, 112.3, 113.0, 114.6], "iao_charge": -0.88, "iao_charge_in_the_clean_stack": -0.91}, {"atom": "N198", "bonds_angstrom": {"H322": 1.022, "Al210": 1.903, "Ga218": 1.954, "Ga182": 1.966}, "bond_angles_degrees": [103.2, 103.8, 109.4, 112.2, 113.0, 114.7], "iao_charge": -0.88, "iao_charge_in_the_clean_stack": -0.91}, {"atom": "N239", "bonds_angstrom": {"Al243": 1.899, "Ga252": 1.947, "Ga246": 1.948}, "bond_angles_degrees": [115.6, 116.9, 117.0], "iao_charge": -0.65, "iao_charge_in_the_clean_stack": -0.91}], "distances_across_the_defect_angstrom": {"N195–N198": 3.29, "N195–N204": 3.29, "N195–N239": 3.41, "N204–N198": 3.45, "N198–N239": 3.46, "N204–N239": 3.46}, "new_bonds_angstrom": {"N198–H322": 1.02, "N204–H321": 1.02}, "largest_move_of_a_host_atom_angstrom": {"within 5 Å": 0.24, "beyond": 0.02}, "hirshfeld_spins": {"N239": 0.72}, "hyperfine_couplings_MHz": [{"atom": "N239", "isotope": "N-14", "isotropic": 30.5, "principal_values": [-7.4, -6.9, 105.8]}, {"atom": "Al243", "isotope": "Al-27", "isotropic": -28.7, "principal_values": [-30.1, -29.2, -26.8]}, {"atom": "N195", "isotope": "N-14", "isotropic": 7.3, "principal_values": [4.5, 4.5, 12.9]}, {"atom": "N259", "isotope": "N-14", "isotropic": 4.5, "principal_values": [2.3, 2.3, 8.9]}], "localised_orbitals": [{"eV": 0.02, "spin": "up", "filling": 1.0, "share_on_the_near_atoms": 0.63, "largest_shares": {"N195": 0.47}}, {"eV": 0.11, "spin": "down", "filling": 1.0, "share_on_the_near_atoms": 0.69, "largest_shares": {"N195": 0.5}}, {"eV": 1.78, "spin": "down", "filling": 0.0, "share_on_the_near_atoms": 0.8, "largest_shares": {"N239": 0.64}}], "included_correction_for_periodic_images_eV": 0.0}, {"charge": "−1", "net_spin_moment_mu_B": 0, "atoms": [{"atom": "H321", "bonds_angstrom": {"N204": 1.025}, "iao_charge": 0.3}, {"atom": "H322", "bonds_angstrom": {"N198": 1.025}, "iao_charge": 0.3}, {"atom": "N195", "bonds_angstrom": {"Al179": 1.81, "Ga219": 1.869, "Ga215": 1.87}, "bond_angles_degrees": [110.6, 113.8, 113.8], "iao_charge": -1.01, "iao_charge_in_the_clean_stack": -0.91}, {"atom": "N204", "bonds_angstrom": {"H321": 1.025, "Al212": 1.9, "Ga188": 1.951, "Ga216": 1.953}, "bond_angles_degrees": [102.0, 107.8, 109.4, 110.4, 112.5, 114.2], "iao_charge": -0.87, "iao_charge_in_the_clean_stack": -0.91}, {"atom": "N198", "bonds_angstrom": {"H322": 1.025, "Al210": 1.901, "Ga182": 1.951, "Ga218": 1.953}, "bond_angles_degrees": [102.1, 107.8, 109.3, 110.4, 112.5, 114.3], "iao_charge": -0.87, "iao_charge_in_the_clean_stack": -0.91}, {"atom": "N239", "bonds_angstrom": {"Al243": 1.831, "Ga252": 1.873, "Ga246": 1.873}, "bond_angles_degrees": [113.0, 113.8, 113.9], "iao_charge": -1.0, "iao_charge_in_the_clean_stack": -0.91}], "distances_across_the_defect_angstrom": {"N204–N239": 3.34, "N198–N239": 3.34, "N195–N198": 3.35, "N195–N204": 3.35, "N195–N239": 3.39, "N204–N198": 3.45}, "new_bonds_angstrom": {"N198–H322": 1.02, "N204–H321": 1.02}, "largest_move_of_a_host_atom_angstrom": {"within 5 Å": 0.11, "beyond": 0.05}, "localised_orbitals": [{"eV": 0.38, "spin": "both", "filling": 1.0, "share_on_the_near_atoms": 0.68, "largest_shares": {"N239": 0.27, "N195": 0.26}}, {"eV": 0.83, "spin": "both", "filling": 1.0, "share_on_the_near_atoms": 0.77, "largest_shares": {"N195": 0.33, "N239": 0.32}}], "included_correction_for_periodic_images_eV": 0.09, "near_atoms_angstrom": {"H322": [-0.33, -0.9, -0.03], "H321": [0.61, 0.74, -0.03], "N204": [1.47, 1.14, -0.41], "N198": [-0.25, -1.84, -0.41], "N195": [-1.88, 1.08, -0.5], "N239": [-0.22, 0.13, 2.29], "Ga188": [1.37, 1.04, -2.35], "Ga182": [-0.22, -1.71, -2.35], "N175": [-0.24, 0.14, -2.96], "Ga216": [3.0, 0.12, 0.25], "Ga218": [1.4, -2.66, 0.25], "Al179": [-1.81, 1.04, -2.31], "Al212": [1.39, 2.93, 0.24], "Al210": [-1.84, -2.67, 0.24], "Ga252": [1.35, 1.02, 2.78], "Ga246": [-0.21, -1.68, 2.78], "Ga219": [-1.79, 2.81, 0.22], "Ga215": [-3.33, 0.15, 0.22], "Al243": [-1.75, 1.01, 2.75], "N208": [-0.17, 3.78, -0.38], "N206": [-3.37, -1.74, -0.38]}}], "hydrogen's_vibrations_in_r²SCAN": {"charge": "−1", "stretches_with_only_that_bond's_atoms_moving_per_cm": [{"bond": "N198–H322", "length_angstrom": 1.027, "with_H": {"harmonic": 3328, "anharmonic_fundamental": 3153}, "with_D": {"harmonic": 2431, "anharmonic_fundamental": 2338}}], "harmonic_modes_of_its_H_with_all_other_atoms_held_per_cm": [852, 931, 953, 1086, 3205, 3238], "their_zero_point_energy_eV": {"H": 0.636, "D": 0.45}}, "higher_forms_with_the_passivant": {"charge +1": {"HSE06": [{"eV_higher": 0.01, "net_spin_moment_mu_B": 2, "new_bonds_angstrom": {"N198–H321": 1.02, "N204–H322": 1.02}}], "r²SCAN": [{"eV_higher": 0.01, "net_spin_moment_mu_B": 2, "new_bonds_angstrom": {"N198–H321": 1.02, "N204–H322": 1.02}}, {"eV_higher": 0.07, "net_spin_moment_mu_B": 2, "new_bonds_angstrom": {"N195–H321": 1.02, "N239–H322": 1.02}}, {"eV_higher": 0.42, "net_spin_moment_mu_B": 0, "new_bonds_angstrom": {"N195–H321": 1.02, "N198–H322": 1.02}}, {"eV_higher": 0.46, "net_spin_moment_mu_B": 0, "new_bonds_angstrom": {"N204–H322": 1.02, "N239–H321": 1.02}}, {"eV_higher": 2.09, "net_spin_moment_mu_B": 2, "new_bonds_angstrom": {"N175–H322": 1.05, "N239–H321": 1.02}, "broken_bonds_angstrom": {"Ga159–N175": 2.45}}, {"eV_higher": 2.87, "net_spin_moment_mu_B": 0, "new_bonds_angstrom": {"N175–H321": 1.05, "N204–H322": 1.03}}]}, "charge 0": {"r²SCAN": [{"eV_higher": 0.04, "net_spin_moment_mu_B": 1, "new_bonds_angstrom": {"N204–H321": 1.02, "N239–H322": 1.02}}, {"eV_higher": 0.07, "net_spin_moment_mu_B": 1, "new_bonds_angstrom": {"N195–H321": 1.02, "N239–H322": 1.02}}, {"eV_higher": 2.46, "net_spin_moment_mu_B": 1, "new_bonds_angstrom": {"N175–H322": 1.03, "Ga182–H322": 1.91, "N195–H321": 1.03}, "broken_bonds_angstrom": {"N175–Ga182": 2.63}}]}, "charge −1": {"r²SCAN": [{"eV_higher": 0.06, "net_spin_moment_mu_B": 0, "new_bonds_angstrom": {"N204–H321": 1.03, "N239–H322": 1.03}}, {"eV_higher": 2.56, "net_spin_moment_mu_B": 0, "new_bonds_angstrom": {"N175–H322": 1.06, "N239–H321": 1.03}}]}}, "charges_tried_and_not_held_with_the_passivant": {"r²SCAN": {"+3": "a hole lay in the stack's own filled states, wholly or in part"}}, "run_times": ["r²SCAN relaxation in our DFT code, 56 runs (319 to 321 atoms): 90 to 1,110 s each on 16 vCPUs (AMD EPYC, AMD EPYC 9755, Intel Xeon, Intel Xeon 6975P-C, Intel Xeon Platinum 8488C).", "search of the defect's forms with the learned potential PET-MAD, 6 runs (319 to 321 atoms): 241 to 409 s each on 16 vCPUs (AMD EPYC, Intel Xeon).", "r²SCAN single point with a search for lower states in our DFT code, 15 runs (319 to 321 atoms): 120 to 683 s each on 32 vCPUs (AMD EPYC, Intel Xeon).", "r²SCAN rough single points on the proposed forms in our DFT code, 15 runs (319 to 321 atoms): 100 to 809 s each on 16 vCPUs (AMD EPYC, AMD EPYC 9755, Intel Xeon, Intel Xeon 6975P-C).", "r²SCAN relaxation in our DFT code, 35 runs (319 to 321 atoms): 126 to 824 s each on 32 vCPUs (AMD EPYC, AMD EPYC 9755, Intel Xeon).", "relaxations with a learned potential, and not DFT, 27 runs (319 to 321 atoms): 7 to 21 s each on one shared H100.", "HSE06 relaxation in our DFT code, 11 runs (319 to 320 atoms): 226 to 1,849 s each on 32 vCPUs (AMD EPYC, Intel Xeon).", "HSE06 single point with a search for lower states in our DFT code, 4 runs (320 to 321 atoms): 48 to 52 s each on one H200.", "HSE06 single point with a search for lower states in our DFT code, 11 runs (319 to 321 atoms): 54 to 196 s each on one H100.", "HISS single point with a search for lower states in our DFT code, 11 runs (319 to 321 atoms): 68 to 215 s each on one H100.", "HISS single point with a search for lower states in our DFT code (320 atoms): 78 s on one H200.", "TASK single point with a search for lower states in our DFT code, 11 runs (319 to 321 atoms): 15 to 43 s each on one H100.", "TASK single point with a search for lower states in our DFT code (320 atoms): 158 s on 32 vCPUs (AMD EPYC).", "r²SCAN relaxation in our DFT code, 54 runs (320 to 321 atoms): 11 to 41 s each on one H100.", "r²SCAN single point with a search for lower states in our DFT code, 3 runs (321 atoms): 15 to 31 s each on one H100.", "HSE06 relaxation in our DFT code, 4 runs (321 atoms): 17 to 39 s each on one H100.", "r²SCAN displacements of hydrogen in our DFT code (321 atoms): 1,850 s on 16 vCPUs (AMD EPYC 9755).", "HSE06 relaxation in our DFT code, 6 runs (321 atoms): 16 to 29 s each on one H200."]}